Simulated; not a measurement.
{"property": "XPS core-level shifts at a defect", "host": "monoclinic HfO₂", "formula": "HfO2", "space_group": "P2_1/c", "defect": "Ba on a site of Hf next to C on a site of O", "symbol": "Ba_Hf–C_O(+2)", "charge": 2, "series": ["Core-level shifts of C in monoclinic HfO₂", "Core-level shifts of Ba in monoclinic HfO₂", "Core-level shifts of the host's atoms around a guest on a site of Hf next to C on a site of O in monoclinic HfO₂"], "method": "Every value is calculated by DFT, and not measured, in the plane-wave PAW program VASP 6.6.1. The cell has 144 sites, on a lattice from r²SCAN in our DFT code, with one mean-value k-point, a cutoff of 410 eV and the PAW files Ba_sv, C, Hf_sv_GW and O. The start is the lowest state of this charge in an earlier search of many sites, shapes and spins, in r²SCAN and HSE06. Its relaxation is in the meta-GGA r²SCAN, as a closed shell. That state's bonds, charges and core levels are used to choose at most three atoms, within 5.5 Å of the defect. On that structure, r²SCAN, the screened hybrid HSE06 and the GGA PBEsol give each one's binding energy as the difference of two total energies (ΔSCF), without and with a whole core hole. Its electron leaves the cell, the valence electrons relax, and the atoms and the other core electrons are held. The hole has no spin, and there is no spin–orbit coupling. Such an energy holds a constant of the PAW file, so only its shift is given, from a reference in the same supercell. Our own code aligns each cell with the perfect one by its far atoms' core levels, and takes out the potential of a charged defect's images, as Kumagai and Oba's point charges (Phys. Rev. B 89, 195205) in the crystal's calculated static permittivity. Bader charges are from critic2, with the smooth valence density summed in the whole density's basins, so they can differ from all-electron ones. The warm-ups start from neutral atoms' density, which in a charged cell draws a harmless warning from VASP's mixer (BRMIX).", "definitions": "A positive shift is to a higher binding energy. It's that between two peaks of one sample, with one Fermi level, in the limit of few defects. A defect that moves the Fermi level also moves all the peaks together, which isn't counted. A charged defect's own potential is counted, with no screening by free carriers or by a nearby defect of the other sign. The initial-state part is from the Kohn–Sham core level in the ground state, and the screening part is the rest, which is negative where the electrons screen the hole better than at the reference. The final state is the one that an SCF with a closed shell reached, and there are no satellites, widths or intensities. Few atoms lie beside a dilute defect, so a shift doesn't show that its peak could be seen. A small v is a vacancy.", "lab_check": "This method missed its lab check, whose mark was a mean miss of 25%. On 36 shifts of a host's atom with one or two known bonds changed, r²SCAN's mean miss was 0.63 eV, or 56% of the measured shifts' mean size (59% in HSE06 and 52% in PBEsol). Of the 34 that were measured at 0.3 eV or more, it gave 33 the right sign and 1 almost no shift, but it gave the smaller shift of Si–H in silicon the wrong sign. All are lines of O, C, Si, Ge or As, so no metal's line was checked, and none was measured at a lone defect in a bulk crystal. They are of the same bond at a surface, at an interface or in a film, where its strain, screening and charge differ. Our shift was too large in 13 of the 14 where our defect was charged (mostly O–H), and too small in 15 of the 22 where it was neutral. On 6 shifts between two forms of a guest, mostly in heavily doped or implanted samples, r²SCAN's mean miss was 2.55 eV (89%), with every sign right. Most of that miss is from two shifts in SiO₂ between forms of opposite charge, which it made about 2.5 times too large.", "known_error": "In our tests in r²SCAN, a cell about twice as large moved 35 shifts at 16 charged defects by a mean 0.02 eV (1.5% of their mean size) and at most 0.08, and 12 shifts at 6 neutral ones by a mean 0.04 eV (6%) and at most 0.15, at a deep defect in silicon. A cutoff of 600 eV with harder PAW files for the light elements moved 20 shifts by a mean 0.01 eV (0.7%). Like atoms' core levels in the perfect cells differ by up to 0.04 eV, and mostly by under 0.01, so a shift of under 0.1 eV means little. Searching 61 defects again, with three times the random moves, found a lower state at 7 of their 183 stable charges (4%).", "notes": ["In our tests on a few gas molecules, this PAW file for Hf, with its frozen core, made Hf 4f shifts from the HfO₂ molecule's line about 0.3 eV (19%) larger than all-electron ΔSCF's in PySCF."], "lines": [{"line": "C 1s", "atom": "C1", "which": "the defect's own C", "neighbours_in_r²SCAN": "2 O at 1.30 to 1.33 Å and 2 Hf at 2.39 to 2.65 Å", "Bader_charge_in_r²SCAN_e": 1.14, "against": "the line of C_i(+4) in the same crystal", "note": "With the hole the lowest empty level lies only 0.05 eV in r²SCAN and 0.04 eV in PBEsol above the highest filled one, at this k-point. So some charge may have fallen towards that hole, or another final state may lie close by, and this shift is less sure.", "shift_eV": {"r²SCAN": -3.35, "HSE06": -2.94, "PBEsol": -3.28}, "agreement_between_methods": "The three methods agree on the sign. They span 0.41 eV, or 13% of their mean size.", "parts_in_r²SCAN_eV": {"initial_state": -2.76, "screening": -0.59}, "alignment_and_images_included_in_r²SCAN_eV": -0.4, "reference_sites_in_r²SCAN": [{"neighbours": "4 O at 1.39 to 1.43 Å and 4 Hf at 2.61 to 2.81 Å", "Bader_charge_e": 2.1}]}, {"line": "Ba 3d", "atom": "Ba2", "which": "the defect's own Ba", "neighbours_in_r²SCAN": "8 O at 2.36 to 3.18 Å", "Bader_charge_in_r²SCAN_e": 1.57, "against": "the line of Ba_Hf(-2) in the same crystal", "shift_eV": {"r²SCAN": 2.08, "HSE06": 2.12, "PBEsol": 1.96}, "agreement_between_methods": "The three methods agree on the sign. They span 0.16 eV, or 8% of their mean size.", "parts_in_r²SCAN_eV": {"initial_state": 2.15, "screening": -0.07}, "alignment_and_images_included_in_r²SCAN_eV": 0.76, "reference_sites_in_r²SCAN": [{"neighbours": "7 O at 2.36 to 2.61 Å", "Bader_charge_e": 1.56}]}, {"line": "Hf 4f", "atom": "Hf5", "which": "the Hf whose bonds the defect changes most, or one of several such, which is on or near a site of its own, 2.3 Å from the nearest part of the defect", "neighbours_in_r²SCAN": "6 O at 2.06 to 2.22 Å and 1 C at 2.39 Å", "Bader_charge_in_r²SCAN_e": 2.58, "against": "the line of Hf in the perfect crystal", "shift_eV": {"r²SCAN": 0.42, "HSE06": 0.44, "PBEsol": 0.37}, "agreement_between_methods": "The three methods agree on the sign. They span 0.07 eV, or 17% of their mean size.", "parts_in_r²SCAN_eV": {"initial_state": 0.49, "screening": -0.07}, "alignment_and_images_included_in_r²SCAN_eV": 0.37, "reference_sites_in_r²SCAN": [{"neighbours": "7 O at 2.04 to 2.25 Å", "Bader_charge_e": 2.65}]}], "structure_in_r²SCAN": {"shape": "One C lies between the sites, with 2 O at 1.30 to 1.33 Å and 2 Hf at 2.39 to 2.65 Å. One Ba lies 0.59 Å from a 7-fold site of Hf, with 8 O at 2.36 to 3.18 Å. A 3-fold site of O is empty, 2.15 Å from the C and 1.51 Å from the Ba. Those two atoms are 3.18 Å apart. The empty site of O is of kind 2 of 2, which has 3 Hf at 2.04 to 2.14 Å in the perfect crystal.", "largest_force_eV_per_Å": 0.03, "triplet_above_the_closed_shell_at_this_structure_and_k_point_eV": 2.67, "nearest_and_most_shifted_atoms": {"columns": "atom, x, y and z (Å from the defect's middle), Bader charge (e), and initial-state shift (eV; Ba 3d, C 1s, Hf 4f and O 1s) from its own site in the perfect crystal, or for one of the defect's own atoms from its reference", "rows": ["C1 0.314 -1.457 0.897 +1.14 -2.76", "Ba2 -0.781 1.105 -0.637 +1.57 +2.15", "O3 0.107 -0.625 1.880 -1.31 +3.44", "O4 -0.285 -2.618 1.166 -1.31 +3.12", "Hf5 1.721 -1.359 -1.032 +2.58 +0.49", "O6 2.559 -0.071 0.575 -1.38 +0.75", "O7 -0.086 3.284 -1.229 -1.28 -0.39", "O8 -2.096 -0.256 -2.128 -1.33 -0.12", "O9 0.745 -0.316 -2.567 -1.34 +0.70", "Hf10 1.370 1.239 1.820 +2.56 +0.45", "O11 2.380 -2.705 0.448 -1.33 +0.59", "O12 -0.039 -2.407 -1.405 -1.28 +0.44", "O13 -0.430 1.967 1.755 -1.28 +0.18", "O14 -2.510 -0.285 0.716 -1.32 +0.13", "Hf15 -2.007 -1.615 2.171 +2.60 +0.66", "O16 -2.438 2.538 -2.267 -1.34 -0.20", "O17 2.207 2.553 0.455 -1.35 +0.73", "O18 -0.925 -2.271 3.848 -1.32 +0.72", "O19 2.232 -0.021 3.286 -1.35 +0.76", "O20 1.961 2.558 3.156 -1.31 +0.82", "O21 -3.361 -2.760 3.108 -1.32 +0.74"]}, "references": {"Ba_Hf(-2)": "One Ba lies on a 7-fold site of Hf, with 7 O at 2.36 to 2.61 Å.", "C_i(+4)": "One C lies between the sites, with 4 O at 1.39 to 1.43 Å and 4 Hf at 2.61 to 2.81 Å. Of the host's other atoms, these have drawn apart: Hf–O from 2.14 to 2.90 Å, O–Hf from 2.16 to 2.97 Å and Hf–O from 2.14 to 2.81 Å."}, "primitive_cell_Å": ["5.1136 0.0000 -0.0068", "0.0000 5.1816 0.0000", "-0.8647 0.0000 5.2237"], "supercell_matrix": [[-1, 2, -1], [1, 2, 1], [2, -1, -1]], "nearest_image_Å": 12.4}, "run_times": ["r²SCAN relaxation in VASP, with core levels and a triplet's single point, 3 runs (144 to 145 atoms): 564 to 2,510 s each on 16 vCPUs (AMD EPYC, Intel Xeon).", "r²SCAN relaxation of the perfect cell in VASP, with core levels and Bader charges (144 atoms): 341 s on 16 vCPUs (AMD EPYC).", "r²SCAN single point in VASP, and its Bader charges in critic2, 4 runs (144 to 145 atoms): 246 to 467 s each on 16 vCPUs (AMD EPYC, Intel Xeon).", "r²SCAN single points without a core hole and with each, in VASP, from a semilocal warm-up, 5 runs (144 to 145 atoms): 415 to 1,262 s each on 16 vCPUs (AMD EPYC, Intel Xeon).", "HSE06 single point without a core hole, in VASP, from a semilocal warm-up, 4 runs (144 to 145 atoms): 1,096 to 2,095 s each on 16 vCPUs (AMD EPYC, Intel Xeon).", "HSE06 single point with a core hole, in VASP, from a semilocal warm-up, 8 runs (144 to 145 atoms): 1,254 to 2,387 s each on 16 vCPUs (AMD EPYC, Intel Xeon).", "PBEsol single points without a core hole and with each, in VASP, from a semilocal warm-up, 5 runs (144 to 145 atoms): 272 to 658 s each on 16 vCPUs (AMD EPYC, Intel Xeon).", "PBEsol single point without a core hole, in VASP, from a semilocal warm-up (144 atoms): 222 s on 16 vCPUs (AMD EPYC)."]}